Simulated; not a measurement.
{"formula": "Sr2NiPt4Sn3", "space_group": "P-4m2", "property": "Mössbauer parameters", "of": {"nucleus": "119Sn"}, "method": {"name": "r²SCAN", "program": "dft", "known_error": "In our tests its isomer shifts missed 27 measured ones by 0.12 mm/s on average, and its splittings were typically a quarter off, and too large for tin(II)."}, "notes": ["The parameters are for atoms at rest. Velocities are for the γ ray of 23.87 keV. The splitting has the sign of eQVzz, for the excited level's tabulated quadrupole moment Q of −132 mb (Stone, IAEA, INDC(NDS)-0833, 2021). A site's number counts its element's sites in the structure's order.", "The hyperfine field rests on the calculated magnetic order, leaves out its orbital and dipolar parts, and isn't given as a value. At Sb in Pd₂MnSb it was 15% too large (Phys. Rev. C 13, OSTI 7362589).", "The isomer shift is against CaSnO₃ or SnO₂, from the density at the nucleus by a straight line that is fitted to the measured shifts of 27 sites. How well it ranks similar crystals hasn't been tested.", "Spin–orbit coupling is left out, which can move the gradients at and beside Pt and Sn. In our tests it moved some heavy elements' by next to nothing, and Bi's in Bi₂Se₃ by over half.", "The gradients are those of the magnetic state, whose order, uneven filling of the orbitals or slight distortion can give a site a gradient or an asymmetry that the structure's symmetry forbids.", "A range runs over a site's atoms, which the magnetic state makes differ.", "The remaining notes are on the crystal's structure and ground state.", "r²SCAN can give a metal moments that are too large, or that the real one lacks, and can choose the wrong order."], "caution": "The crystal's structure or ground state is in some doubt; see the notes after the results.", "values": {"sites": {"Sn1": {"isomer_shift_mm_per_s": 1.71, "quadrupole_splitting_mm_per_s": 0.51, "Vzz_1e21_V_per_m2": -6.14, "asymmetry": 0.25, "Vzz_axis": "along c", "contact_hyperfine_field_T": null}, "Sn2": {"isomer_shift_mm_per_s": {"from": 1.62, "to": 1.65}, "quadrupole_splitting_mm_per_s": {"from": 0.28, "to": 0.37}, "Vzz_1e21_V_per_m2": {"from": -4.46, "to": -3.42}, "asymmetry": {"from": 0.06, "to": 0.25}, "Vzz_axis": "along c (towards a neighbouring Pt)", "contact_hyperfine_field_T": null}}, "mean_isomer_shift_mm_per_s": 1.66}, "structure": {"cell": {"a": 4.528, "c": 10.728}, "sites": [["Sr", "2g", 0, 0.5, 0.2435], ["Ni", "1a", 0, 0, 0], ["Pt", "1c", 0.5, 0.5, 0.5], ["Pt", "1d", 0, 0, 0.5], ["Pt", "2g", 0, 0.5, 0.8761], ["Sn", "1b", 0.5, 0.5, 0], ["Sn", "2g", 0, 0.5, 0.6307]], "relaxed_in": "r²SCAN", "starting_structure": "a calculated one from the Alexandria database"}, "ground_state": {"method": "r²SCAN", "program": "dft", "energy_above_hull_meV_per_atom": 89, "magnetic_order": "antiferromagnetic"}, "notes_on_the_results": {"notes": ["At Sn1 the calculation gives a contact hyperfine field of zero.", "At Sn2, a coarser mesh of k-points changes the quadrupole splitting by 0.02 mm/s.", "At Sn2 the calculation gives a contact hyperfine field of size 0.0 to 1.1 T.", "By Löwdin's projections, Sn1's valence shell holds 1.38 s and 2.88 p electrons, of which the p orbital along the axis of Vzz holds 0.99 electrons, and the two across it 0.94 each on average; Sn2's valence shell holds 1.35 s and 2.82 p electrons, of which the p orbital along the axis of Vzz holds 0.94 electrons, and the two across it 0.94 each on average. These counts move charge from anions to cations, so they compare only between sites with like neighbours, and to about 0.03 electron. In our tests an imbalance of under 0.2 electron followed the gradient poorly. In a few test crystals an s electron was worth about +3.6 mm/s of shift, and a p electron −0.4.", "The remaining notes are on the crystal's structure and ground state.", "In its magnetic order, a distortion strains the crystal by up to 0.4% and shifts atoms by up to 0.05 Å, which is averaged out in the structure that is given."]}, "run_times": {"this_property": ["r²SCAN single point with electric field gradients, 2 runs (20 atoms, spin-polarised): 82 s (400 k-points) and 2.4 min (216 k-points) on 16 vCPUs.", "r²SCAN single point (20 atoms, 256 k-points, spin-polarised): 3.0 min on 16 vCPUs (Intel Xeon).", "Together these used 1.8 vCPU-hours."]}}